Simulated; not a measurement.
{"formula": "Ca2PdAlO6", "space_group": "P2_1/c", "property": "band gap", "method": {"name": "HSE06, without phonons or spin–orbit coupling", "program": "dft", "known_error": "In our tests HSE06 closed several narrow gaps, of up to 0.3 eV, and an optical one of 0.75 eV. A zero can also be false where the real crystal has a lower symmetry."}, "notes": ["The calculation keeps the crystal's symmetry, so it could miss a gap that needs orbitals or charges to order, or atoms to pair."], "caution": "The crystal's structure or ground state is in some doubt; see the notes after the results.", "structure": {"cell": {"a": 5.308, "b": 5.387, "c": 9.193, "beta": 125.19}, "sites": [["Ca", "4e", 0.2394, 0.0485, 0.7498], ["Pd", "2a", 0, 0, 0], ["Al", "2d", 0.5, 0, 0.5], ["O", "4e", 0.1685, 0.2009, 0.4585], ["O", "4e", 0.2576, 0.7126, 0.457], ["O", "4e", 0.3376, 0.0173, 0.256]], "relaxed_in": "r²SCAN", "starting_structure": "a calculated one from the Alexandria database"}, "values": {"band_gap_eV": 0.0}, "ground_state": {"method": "r²SCAN", "program": "dft", "energy_above_hull_meV_per_atom": 75, "band_gap_eV": 0.0, "magnetic_order": "none", "kind_of_order_is_decided_in_this_method": false}, "notes_on_the_results": {"notes": ["The remaining notes are on the crystal's structure and ground state.", "The magnetic order is undecided, since the lowest states are too close to rank with confidence."]}, "run_times": {"this_property": ["HSE06 single point with band energies (20 atoms, 80 k-points, bands at 10 k-points): 36 s on 16 vCPUs (AMD EPYC).", "HSE06 single point (20 atoms, 80 k-points): 31 s on 16 vCPUs (AMD EPYC).", "Together these used 18 vCPU-minutes."]}}